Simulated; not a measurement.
{"formula": "FeO", "space_group": "C2/c", "property": "refractive index and optical absorption", "method": {"name": "r²SCAN+U by independent particles, moved to HSE06's gap, without excitons, local fields, phonons or spin–orbit coupling", "program": "dft", "known_error": "We have no test on magnets, and in our tests on 54 other crystals with direct gaps over 1.2 eV, it missed the refractive index measured below the gap by 3% on average."}, "notes": ["Those differ slightly, which adds to the error of any difference between the runs, and can by itself fail a check.", "In a magnet one shift for all transitions is crude, and those within an ion's own shell, which colour many such crystals, are missing.", "The onsets share the error of HSE06's gap. In our tests on 44 magnetic insulators of 3d metals, HSE06 missed the measured gap, mostly an edge of absorption, by 0.7 eV on average, and was usually too wide.", "The remaining notes are on the crystal's structure and ground state.", "In our tests on oxides, the gap in r²SCAN with a U missed measured ones by 0.5 eV on average, and was about as often too wide as too narrow.", "r²SCAN+U can choose the wrong magnetic order, or give one to a crystal that really has none.", "With a U, an order of the d orbitals can distort a crystal far more than it really does."], "caution": "The crystal's structure or ground state is in some doubt; see the notes after the results.", "values": {"refractive_index_at_long_wavelengths": 2.18, "electronic_permittivity": 4.75, "refractive_index_at_589_nm": 2.26, "refractive_index_at_589_nm_by_polarisation": {"at 9° from a": 2.22, "along b": 2.27, "nearly perpendicular to the ab plane": 2.29}, "birefringence_at_long_wavelengths": 0.05, "birefringence_at_589_nm": 0.071, "abbe_number": null, "onset_of_direct_absorption_at_1_per_μm_eV": 3.41, "onset_above_band_gap_eV": 1.16, "onset_of_direct_absorption_at_10_per_μm_eV": 3.93, "direct_absorption_at_589_nm_per_μm": 0, "efficiency_of_an_ideal_solar_cell_0.5_μm_thick_by_direct_absorption_percent": 1.9}, "measured": ["Measured on FeO (Fm-3m): electronic permittivity 11.13 (298 K, IR reflectivity).", "Measured on FeO (Fm-3m): refractive index 2.32 (at 589 nm, approximate value).", "Measured on FeO (cubic, Fm-3m): refractive index 2.32 (at 589 nm, 298 K).", "Measured on FeO (wüstite, Fm-3m): refractive index 2.32 (at 589 nm).", "Measured on FeO (wuestite, Fm-3m): refractive index 2.3 (at 589 nm)."], "structure": {"cell": {"a": 5.416, "b": 3.06, "c": 5.362, "beta": 112.07}, "sites": [["Fe", "4c", 0.25, 0.25, 0], ["O", "4e", 0, 0.2037, 0.25]], "relaxed_in": "r²SCAN+U (U = 2.5 eV on Fe)", "starting_structure": "a calculated one from the Materials Project"}, "ground_state": {"method": "r²SCAN+U", "program": "dft", "energy_above_hull_meV_per_atom": 10, "magnetic_order": "antiferromagnetic"}, "notes_on_the_results": {"notes": ["Every transition is moved up by 0.46 eV, which makes the least direct gap 2.26 eV, as in HSE06. That is also its band gap, to within 0.02 eV.", "The transition across r²SCAN+U's least direct gap is forbidden or nearly so: its Kane energy 2|p|²/m is under 0.01 eV. The first transition at that point whose mean Kane energy is 1 eV or more lies 2.38 eV higher.", "Direct absorption that is under 1 per μm, but can still matter in a thick piece, begins at the least direct gap of 2.26 eV.", "Some polarisation reaches 1 per μm at 3.33 eV, and at 3.61 eV all of them do, a spread of 0.28 eV. The first polarisation lies along b and the last at 10° from a, 89° apart.", "Up to 9 eV, the mean ε₂, smoothed, has peaks of 3.3 at 4.1 eV, 6.1 at 6.1 eV and 6.1 at 7.1 eV.", "The mean index rises by 0.0688 from 656 to 486 nm, for an Abbe number of 18.3, which doesn't count, since the crystal absorbs at or near those wavelengths.", "Sunlight (AM1.5G) offers 9.8 mA/cm² above the band gap of 2.25 eV, of which a film 500 nm thick on a mirror, with no reflection at its front, absorbs 1.1. With only the radiative loss of a perfect absorber with that gap, a film's efficiency would be 1.9%.", "The remaining notes are on the crystal's structure and ground state.", "The crystal's relaxation began in space group C2/m with 4 atoms in the primitive cell, and didn't keep that symmetry.", "The lowest calculated mixture of competing phases rests on the fitted energy of Fe, with which that metal's compounds are usually off by 0.1 eV for each of its atoms, and seldom by over 0.3. Alloys and other metal-rich compounds of Fe are left out in r²SCAN+U, and one of them might lower the mixture."]}, "run_times": {"this_property": ["HSE06 single point with band energies (8 atoms, 84 k-points, bands at 1 k-point, spin-polarised): 14 s on 16 vCPUs (AMD EPYC).", "PBEsol+U single point, 2 runs (8 atoms, 45 k-points, spin-polarised): 3 to 5 s each on 4 vCPUs (AMD EPYC 9R45).", "PBEsol+U search for the lowest filling of the orbitals (8 atoms, 45 k-points, spin-polarised, light settings): 3 s on 4 vCPUs (AMD EPYC).", "HSE06 single point with band energies (8 atoms, 84 k-points, bands at 1 k-point, spin-polarised): 65 s on 16 vCPUs (AMD EPYC).", "r²SCAN+U single point with independent-particle optics, 2 runs (8 atoms, 432 k-points, spin-polarised): 22 s (1 k-point for the optics, 32 empty bands) and 4.4 min (41 empty bands) on 16 vCPUs (AMD EPYC).", "Together these used 98 vCPU-minutes."]}}